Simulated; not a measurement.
{"formula": "CuAgAu4", "space_group": "Cmmm", "property": "optical response and colour of a metal", "method": {"name": "r²SCAN", "program": "dft", "known_error": "In our tests on 21 metals, its reflectance near 633 nm missed the measured one by 4 percentage points in the median, but by 19 to 28 in copper, TiN and AuAl₂, and in an earlier test by 38 in VN."}, "notes": ["The spectrum is that of independent particles, without local fields or spin–orbit coupling. The free electrons' damping isn't calculated, but taken as 0.1 eV. The transitions between bands are smeared by 0.1 eV, and their lifetimes, which would smooth peaks and dips, are left out.", "A reflectance is a flat surface's at normal incidence, and the colour is that of its mirror reflection in daylight. They and ε are means over polarisations. The film is free-standing and has that mean ε, and the sunlight is AM1.5G. The sphere is far smaller than the wavelength, and a value for a range is a mean over photon energy.", "r²SCAN puts the filled d bands of Au too high, so any transitions from them begin too low, in a true metal by some tenths of an eV.", "The lowest plasmon is taken as the first energy at which ε₁ rises through zero with an ε₂ under 2, or under 5 if that zero is sharp."], "values": {"unscreened_plasma_energy_of_free_electrons_eV": 8.2, "least_unscreened_plasma_energy_over_polarisations_eV": 7.93, "polarisation_of_plasmon_and_onset": "none, as they are those of the mean ε", "lowest_plasmon_eV": null, "interband_onset_eV": null, "reflectance_percent": {"450 nm": 54, "550 nm": 65, "633 nm": 78, "650 nm": 81}, "permittivity_at_633_nm": {"ε1": -11, "ε2": 5.9}, "interband_ε2": {"0.5 eV": 38, "0.75 eV": 38, "1 eV": 12, "1.25 eV": 5.8, "1.5 eV": 3.4, "2 eV": 5.2, "3 eV": 6.3, "5 eV": 4.6}, "plasmonic_quality_−ε1/ε2_at_633_nm": 1.9, "colour_CIELAB": {"L*": 85, "a*": 5, "b*": 11, "C*": 12}, "sunlight_absorbed_by_an_opaque_piece_percent": 20, "daylight_through_a_10_nm_film_percent": 46, "width_of_hyperbolic_range_eV": 0.0, "absorption_of_a_small_sphere_in_water_um2_per_um3": {"400 to 700 nm": 31, "700 to 1350 nm": 1.3}, "mean_interband_ε2_from_800_to_2500_nm": 19}, "structure": {"cell": {"a": 4.813, "b": 8.704, "c": 4.792}, "sites": [["Cu", "2a", 0, 0, 0], ["Ag", "2c", 0.5, 0, 0.5], ["Au", "4i", 0, 0.3351, 0], ["Au", "4j", 0, 0.1608, 0.5]], "relaxed_in": "r²SCAN", "starting_structure": "a calculated one from the Alexandria database"}, "ground_state": {"method": "r²SCAN", "program": "dft", "energy_above_hull_meV_per_atom": 59, "magnetic_order": "none"}, "notes_on_the_results": {"notes": ["The free electrons' plasma energy is 8.20 eV (8.0 along a, 8.7 along b and 7.9 along c). The mean ε₁ first rises through zero at 5.28 eV, but with an ε₂ of 4.4 that is too damped to count as a plasmon. With such a loss a zero counts only if its width is under a fifth of its energy, and this one's width is more than that energy. The mean ε has no plasmon up to 24 eV.", "Up to 8 eV, the mean ε₂ of the transitions between bands has a local peak of 7.0 at 2.6 eV. It is already over 1 at 0.3 eV, the lowest energy that is looked at, so no onset is given.", "At 633 nm, by axis, ε is −11 + 6.8i along a, −13 + 4.4i along b and −11 + 6.5i along c. Depending on the polarisation, it reflects 74% along a, 85% along b and 75% along c, a contrast of 10 points by the unrounded values.", "The absorption of a small sphere of it in water has no strong, clear peak between 0.5 and 5 eV, but rises to 76 μm² per μm³ by 5 eV. The sphere's plasmon needs ε₁ near −3.5 and a small ε₂.", "From 4.63 eV to 5.76 eV, ε₁ is negative for one polarisation and positive for another. But to count as hyperbolic it has to be larger in size than ε₂ in both, and no such range is 0.05 eV wide. Within that stretch it comes nearest at 5.16 eV, where ε is −0.36 + 4.6i along a, 0.35 + 4.4i along b and −0.30 + 4.5i along c."]}, "run_times": {"this_property": ["r²SCAN single point with independent-particle optics (6 atoms, 640 k-points, 320-point k-mesh for the optics, 91 bands, k·p interpolation between the k-points): 56 s on 4 vCPUs (AMD EPYC)."]}}